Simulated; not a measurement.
{"formula": "Sb(TeO3)Cl", "space_group": "Pnma", "property": "electric field gradients and quadrupole couplings", "method": {"name": "r²SCAN+rVV10", "program": "dft", "known_error": "In our tests on 74 crystals, 83 quadrupole couplings of various elements lay typically 10% from the measured ones, and within 25% four times in five, though small ones can be far off."}, "notes": ["The gradients are for atoms at rest. Vzz is the tensor's principal value of largest size. A coupling is the size of eQVzz/h, for the isotope's tabulated quadrupole moment Q (Stone, IAEA, INDC(NDS)-0833, 2021). A site's number counts its element's sites in the structure's order.", "Spin–orbit coupling is left out, which can move the gradients at and beside Sb and Te. In our tests it moved some heavy elements' by next to nothing, and Bi's in Bi₂Se₃ by over half.", "The remaining notes are on the crystal's structure and ground state.", "The gap in r²SCAN+rVV10 is typically 20 to 30% too narrow, by our tests."], "values": {"sites": {"Sb": {"Vzz_1e21_V_per_m2": -34.6, "asymmetry": 0.04, "isotope": "121Sb", "quadrupole_coupling_size_MHz": 455, "highest_NQR_line_MHz": 136}, "Te": {"Vzz_1e21_V_per_m2": -48.4, "asymmetry": 0.09}, "Cl": {"Vzz_1e21_V_per_m2": -2.99, "asymmetry": 0.03, "Vzz_axis": "at 88° to its shortest bond (to Sb)", "isotope": "35Cl", "quadrupole_coupling_size_MHz": 5.91, "highest_NQR_line_MHz": 2.95}, "O1": {"Vzz_1e21_V_per_m2": 10.8, "asymmetry": 0.64, "isotope": "17O", "quadrupole_coupling_size_MHz": 6.69, "highest_NQR_line_MHz": 1.88}, "O2": {"Vzz_1e21_V_per_m2": 11.0, "asymmetry": 0.77, "isotope": "17O", "quadrupole_coupling_size_MHz": 6.83, "highest_NQR_line_MHz": 1.88}}}, "structure": {"cell": {"a": 11.17, "b": 5.409, "c": 7.197}, "sites": [["Sb", "4c", 0.2487, 0.25, 0.0773], ["Te", "4c", 0.4297, 0.25, 0.6761], ["Cl", "4c", 0.0787, 0.25, 0.4003], ["O", "4c", 0.2798, 0.25, 0.8003], ["O", "8d", 0.1249, 0.5027, 0.0075]], "relaxed_in": "r²SCAN+rVV10", "starting_structure": "a calculated one from the Materials Project"}, "ground_state": {"method": "r²SCAN+rVV10", "program": "dft", "energy_above_hull_meV_per_atom": 0, "magnetic_order": "none"}, "notes_on_the_results": {"notes": ["Among the atoms of Cl, Vzz lies along 2 different directions.", "By Löwdin's projections, Cl's p orbital along the axis of Vzz holds 1.91 electrons, and the two across it 1.85 each on average. These counts move charge from anions to cations, so they compare only between sites with like neighbours, and to about 0.03 electron. In our tests an imbalance of under 0.2 electron followed the gradient poorly."]}, "run_times": {"this_property": ["r²SCAN+rVV10 single point with electric field gradients (24 atoms, 96 k-points): 12 s on 16 vCPUs (AMD EPYC).", "r²SCAN+rVV10 single point (24 atoms, 96 k-points): 17 s on 16 vCPUs (AMD EPYC).", "Together these used 7.7 vCPU-minutes."]}}